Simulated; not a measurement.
{"material": "amorphous Si₇₄Mg₂₀P₆ oxide", "family": "silicate glasses and oxynitrides", "design": {"base": "Si", "second": "Mg", "second_percent": 20, "third": "P", "third_percent": 6, "fourth": null, "fourth_percent": 0, "nitrogen": 0}, "nominal_atomic_percent": {"Mg": 7.07, "O": 64.66, "P": 2.12, "Si": 26.15}, "method": "One cell of this glass, which learned potentials quenched from the melt and DFT then relaxed. One cell's values scatter about the glass's. Springs kept the hot anions from pairing. So fast a quench leaves more disorder than a real glass has, and the composition may really crystallise or unmix. VASP then calculated the cells in r²SCAN+rVV10 at one k-point, without spin. A cell counts as relaxed if no force is over 0.15 eV/Å. A learned potential proposes how the ions follow a strain or a field, and directions in which it slides are pinned. That can leave one cell's modulus a fifth too high. The moduli are Voigt's averages, an upper bound. Neighbours are counted within 1.32 times the cation's usual distance to its three nearest anions, and their means are over the cations. The mean bond length averages each kind of bond's median. The formation energy is from the elements' crystals and molecules, whose runs had their own cutoff and k-meshes, with no correction. The electrons' responses are plain r²SCAN's. The spectrum is of independent electrons on a finer mesh, with the empty bands raised by HSE06's shift. Tauc's line is fitted where α is 30,000 to 200,000 per cm, and no gap is given where it ends well below the cells' lowest transitions. The index is at 633 nm, from ε∞ in a finite field, with that spectrum's dispersion.", "check_against_measurements": {"summary": "Against measurements on dense films and bulk glasses of oxides and oxynitrides, this method's mean error, and its root-mean-square error in a change, were: density 1% low and 5% (45 cases); Young's modulus 18% low and 21% (29 cases); index 1% high and 3% (34 cases); dielectric constant κ 3% low and 37% (76 cases); Tauc gap 13% low and 23% (31 cases, and 1 with no value). Over amorphous materials of all sorts, they were 1% high and 2% for 50 bond lengths, and 1% high and 13% for 53 coordination numbers. No formation energy or thermal conductivity was compared.", "properties": {"density": {"bar": "met", "least_change_taken_as_resolved": "12%"}, "Young's modulus": {"bar": "missed, with an error in a change of 21% (23% among films), against a bar of 11% and 64% for predicting no change", "least_change_taken_as_resolved": "26%"}, "refractive index": {"bar": "missed, with an error in a change of 4.1% among films, against a bar of 3.5% and 19% for predicting no change", "least_change_taken_as_resolved": "7%"}, "dielectric constant κ": {"bar": "missed, with an error in a change of 37% (45% among films), against a bar of 15% and 90% for predicting no change", "least_change_taken_as_resolved": "57%"}, "Tauc gap": {"bar": "missed, with an error in a change of 23%, against a bar of 9% and 39% for predicting no change", "least_change_taken_as_resolved": "26%"}, "mean bond length": {"bar": "missed, with an error in a change of 2.7% among films, against a bar of 2% and 22% for predicting no change", "least_change_taken_as_resolved": "4%"}, "mean coordination number": {"bar": "missed, with an error in a change of 13% (15% among films), against a bar of 10% and 69% for predicting no change", "least_change_taken_as_resolved": "17%"}}}, "atoms_in_the_cell": {"Mg": 7, "O": 64, "P": 2, "Si": 26}, "density_g_per_cm3": 2.368, "youngs_modulus_gpa": 71.965, "mean_coordination": 4.143, "mean_bond_length_angstrom": 1.708, "formation_energy_ev_per_atom": -2.931, "bulk_modulus_gpa": 41.928, "shear_modulus_gpa": 29.641, "failures": [], "structure_from_the_learned_potential": {"cubic_cell_side_angstrom": 11.189, "positions_angstrom": {"Mg": [[8.16, 10.408, 9.251], [9.8, 0.303, 3.946], [0.238, 10.215, 1.143], [2.926, 8.38, 3.184], [3.508, 5.184, 10.831], [4.648, 10.672, 8.356], [3.405, 8.738, 6.195]], "O": [[4.143, 4.135, 9.395], [7.538, 1.101, 1.355], [9.129, 2.018, 4.249], [2.068, 4.2, 5.569], [5.02, 1.851, 1.662], [9.514, 0.487, 10.846], [8.638, 5.235, 8.385], [8.5, 3.692, 6.213], [7.808, 1.309, 9.261], [5.103, 1.624, 8.892], [0.987, 2.272, 7.003], [10.75, 3.98, 4.92], [0.663, 6.383, 5.283], [9.589, 10.779, 2.097], [9.969, 9.853, 8.544], [10.346, 1.743, 8.683], [1.247, 5.049, 3.157], [6.577, 10.008, 5.222], [5.159, 10.489, 1.381], [10.514, 9.73, 4.812], [7.553, 10.11, 0.099], [6.505, 5.906, 2.479], [3.37, 7.151, 9.772], [3.5, 10.969, 10.026], [4.443, 9.319, 4.061], [3.067, 0.375, 2.662], [1.094, 9.172, 2.599], [4.391, 10.701, 6.146], [2.592, 2.078, 9.793], [0.753, 0.253, 3.776], [2.608, 1.726, 4.923], [5.828, 6.953, 8.691], [8.704, 5.133, 1.136], [1.045, 8.445, 9.399], [1.378, 0.372, 0.124], [8.529, 4.665, 3.772], [1.543, 2.522, 2.617], [5.232, 6.372, 0.093], [6.614, 10.203, 8.003], [6.389, 2.824, 10.836], [10.993, 3.841, 1.297], [4.788, 7.443, 6.252], [6.617, 5.495, 6.651], [1.352, 0.238, 8.802], [11.125, 11.166, 6.704], [11.107, 5.831, 7.775], [6.413, 8.224, 1.554], [9.174, 3.092, 10.721], [10.887, 8.284, 6.829], [8.714, 10.167, 6.432], [7.331, 7.962, 6.789], [10.504, 5.222, 10.288], [6.952, 3.451, 2.155], [1.967, 9.09, 4.948], [6.829, 3.46, 8.232], [5.35, 0.425, 3.866], [3.484, 2.656, 7.247], [10.411, 9.216, 11.101], [4.03, 7.124, 2.278], [3.392, 9.191, 8.125], [2.377, 4.41, 0.855], [9.703, 7.457, 9.302], [5.405, 8.898, 10.425], [2.07, 7.231, 7.342]], "P": [[2.228, 0.561, 10.091], [5.123, 10.402, 4.848]], "Si": [[2.294, 2.725, 6.167], [9.201, 3.511, 4.745], [2.447, 8.065, 8.713], [10.276, 9.771, 6.629], [6.49, 2.316, 1.174], [5.012, 7.373, 9.979], [6.043, 6.958, 7.039], [9.299, 1.758, 9.876], [10.63, 8.764, 9.62], [7.673, 4.492, 7.32], [3.789, 2.724, 8.838], [9.866, 4.365, 0.304], [8.604, 11.164, 0.922], [7.246, 9.555, 6.653], [6.509, 2.351, 9.302], [0.345, 1.055, 7.813], [1.316, 3.987, 1.913], [0.798, 9.751, 4.088], [0.567, 6.934, 6.783], [7.71, 4.838, 2.406], [6.107, 9.457, 0.599], [0.862, 4.882, 4.707], [9.973, 5.927, 8.928], [1.997, 1.283, 3.493], [5.476, 6.886, 1.721], [4.642, 0.465, 2.369]]}}, "structure_relaxed_by_dft": {"cubic_cell_side_angstrom": 11.168, "positions_angstrom": {"Mg": [[8.135, 10.387, 9.228], [9.782, 0.303, 3.945], [0.244, 10.204, 1.142], [2.905, 8.358, 3.169], [3.515, 5.187, 10.817], [4.636, 10.661, 8.325], [3.392, 8.716, 6.185]], "O": [[4.15, 4.134, 9.384], [7.52, 1.087, 1.355], [9.102, 2.012, 4.237], [2.085, 4.206, 5.556], [5.005, 1.854, 1.664], [9.508, 0.494, 10.835], [8.597, 5.239, 8.379], [8.516, 3.689, 6.213], [7.792, 1.295, 9.253], [5.092, 1.611, 8.883], [0.99, 2.288, 6.995], [10.756, 3.948, 4.898], [0.65, 6.373, 5.267], [9.584, 10.758, 2.105], [9.958, 9.851, 8.525], [10.324, 1.75, 8.664], [1.256, 5.054, 3.144], [6.551, 9.973, 5.212], [5.15, 10.47, 1.372], [10.481, 9.705, 4.808], [7.545, 10.089, 0.093], [6.485, 5.892, 2.495], [3.371, 7.129, 9.761], [3.495, 10.942, 10.002], [4.42, 9.301, 4.048], [3.051, 0.372, 2.653], [1.087, 9.148, 2.592], [4.374, 10.682, 6.133], [2.592, 2.075, 9.786], [0.741, 0.246, 3.771], [2.597, 1.716, 4.918], [5.824, 6.92, 8.663], [8.676, 5.143, 1.132], [1.043, 8.426, 9.392], [1.378, 0.368, 0.122], [8.531, 4.667, 3.774], [1.524, 2.52, 2.62], [5.244, 6.351, 0.09], [6.588, 10.172, 7.991], [6.382, 2.82, 10.821], [10.964, 3.844, 1.302], [4.783, 7.434, 6.225], [6.599, 5.467, 6.617], [1.354, 0.246, 8.783], [11.103, 11.159, 6.681], [11.074, 5.818, 7.756], [6.415, 8.207, 1.553], [9.154, 3.097, 10.701], [10.877, 8.278, 6.823], [8.691, 10.154, 6.423], [7.327, 7.935, 6.776], [10.478, 5.235, 10.274], [6.954, 3.444, 2.159], [1.952, 9.063, 4.947], [6.818, 3.439, 8.206], [5.338, 0.417, 3.86], [3.487, 2.646, 7.238], [10.379, 9.213, 11.088], [4.016, 7.121, 2.25], [3.392, 9.168, 8.111], [2.374, 4.397, 0.845], [9.673, 7.462, 9.273], [5.401, 8.874, 10.403], [2.068, 7.205, 7.333]], "P": [[2.228, 0.558, 10.072], [5.104, 10.377, 4.838]], "Si": [[2.3, 2.728, 6.156], [9.197, 3.504, 4.738], [2.445, 8.044, 8.704], [10.254, 9.761, 6.621], [6.481, 2.312, 1.182], [5.019, 7.349, 9.953], [6.035, 6.932, 7.01], [9.284, 1.759, 9.864], [10.608, 8.759, 9.608], [7.658, 4.479, 7.303], [3.789, 2.721, 8.83], [9.84, 4.372, 0.306], [8.598, 11.136, 0.924], [7.228, 9.53, 6.641], [6.498, 2.342, 9.288], [0.344, 1.066, 7.795], [1.31, 3.982, 1.908], [0.784, 9.722, 4.082], [0.562, 6.921, 6.769], [7.701, 4.837, 2.413], [6.101, 9.438, 0.595], [0.872, 4.875, 4.693], [9.939, 5.927, 8.911], [1.983, 1.278, 3.487], [5.474, 6.874, 1.719], [4.627, 0.464, 2.362]]}}, "run_times": ["melt and quench on the learned potential PET-MAD-S 1.6 (with VASP's single points, to correct its pressure), 6 runs (99 atoms): 5,064 to 9,046 s each on 4 vCPUs (AMD EPYC).", "r²SCAN+rVV10 relaxation in VASP, 6 runs (99 atoms): 304 to 437 s each on 16 vCPUs (AMD EPYC).", "r²SCAN response to a field in VASP, 4 runs (99 atoms): 589 to 1,555 s each on 16 vCPUs (AMD EPYC, Intel Xeon).", "r²SCAN response to a field in VASP (again, by damped steps, as the Born charges had missed their sum rule), 2 runs (99 atoms): 1,045 to 2,668 s each on 16 vCPUs (AMD EPYC, Intel Xeon).", "r²SCAN+rVV10 force constants in VASP, 4 runs (99 atoms): 401 to 682 s each on 16 vCPUs (AMD EPYC, Intel Xeon).", "r²SCAN+rVV10 elastic constants in VASP, 4 runs (99 atoms): 583 to 1,285 s each on 16 vCPUs (AMD EPYC, Intel Xeon).", "HSE06 levels in VASP, 4 runs (99 atoms): 117 to 180 s each on 16 vCPUs (AMD EPYC, Intel Xeon).", "r²SCAN optical spectrum in VASP, 4 runs (99 atoms): 363 to 607 s each on 16 vCPUs (AMD EPYC, Intel Xeon).", "r²SCAN+rVV10 elastic constants in VASP, with no result, 2 runs: 787 to 839 s each on 16 vCPUs (AMD EPYC, Intel Xeon)."]}